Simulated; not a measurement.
{"property": "binding energies and charge levels of a defect pair", "host": "4H-SiC", "formula": "SiC", "space_group": "P6_3mc", "defect": "As on a site of Si next to C on a site of Si", "symbol": "As_Si–C_Si", "method": "The defects' values and the gaps are calculated by DFT, and not measured. The main ones are the hybrid HSE06's, with r²SCAN's beside them where those were obtained. The program is the DFT code, a plane-wave PAW code, at 420 eV, with one mean-value k-point in each supercell. In every functional the cell is held at r²SCAN's lattice, and the host's sites and the distances between them are r²SCAN's. At each charge r²SCAN relaxed many starts in the small cell (sites, bonds made or broken, spins and random moves), and the best of those in the main cell. HSE06 then relaxed the best few at the charges that might be stable, with further starts where a carrier might settle on one atom. In the main cell the lowest states' energies add r²SCAN's change from that k-point to a 2×2×2 mesh. Charged cells have Kumagai and Oba's correction (Phys. Rev. B 89, 195205), by our own code, with the static permittivity. Band edges are the perfect crystal's in the same functional, a hybrid's from a coarse mesh plus r²SCAN's change to a fine one, and they aren't shifted to the measured gap. As a check of the size, r²SCAN's lowest structures were relaxed again in the large cell. There is no spin–orbit coupling, dispersion term or vibrational energy. Each run's spin is collinear and fixed. Open shells with no net spin were tried only on dangling bonds in a covalent crystal, or where some moments had turned over by themselves. Holes on separate anions were mostly tried only with parallel spins, so their net spin is undecided.", "known_error": "Against 60 measured levels of pairs, most of them in Si and none a deep one in an oxide, this method's HSE06 missed by 0.09 eV on average and by at most 0.42, so close levels or spins may be in the wrong order, and 14 of the 60 came out metastable or at or beyond a band's edge. Against 18 measured binding energies HSE06 missed by 0.21 eV on average and by at most 0.74, nearly always binding too strongly. Other functionals' values weren't checked against measurements. Levels in wide-gap oxides and nitrides are probably less sure, since they move with the share of exact exchange. The large cell moved about 95% of r²SCAN's levels and bindings by 0.09 eV or less, though it tends to move a layered host's further. Searching 61 defects again, with three times the random moves, found a lower state in HSE06 for 5 of them, by 0.2 to 0.5 eV, and at 7 of 183 stable charges.", "definitions": "The two parts are nearest neighbours of their kinds of site, and an interstitial lies beside its partner or on an atom beside it. A binding energy is the separate parts' energy less the pair's, so it's positive where they attract. At a fixed charge the parts share it in the cheapest way that their counted states allow, which may leave a hole (h⁺) or an electron (e⁻) to the crystal. At a given Fermi level each has its own stable charge, and electrons come and go at that level. A neutral defect is the lowest of its neutral state and its charged ones with their carriers given to the crystal, at the band's edge or self-trapped. Each charge has the lowest sites, shape and spin that were found for it, so a level may join states on unlike sites. Levels are thermodynamic. Stable charges, structures and unlabelled values are HSE06's. A level at or just beyond an edge is of a localised state, and may lie inside the real gap, above all where HSE06's is too narrow. Another functional's values are for the same charges, from its own valence band, and may lie outside its own gap. They're left out where no such state was obtained in it, or its lowest isn't counted. A state isn't counted if a carrier has over 30% of its weight spread on the far half of the atoms, so shallow, hydrogen-like levels are missing, and such a donor or acceptor shows as charged across the gap. Nor is one in which the host breaks down at an extreme charge, by joining its anions with more holes than the parts bring or by further atoms leaving their sites, though most that have a milder charge's shape do count, as do most pairs with v_O at +2. Such states weren't searched in full. A state's energy is its cell's less the perfect cell's, with its electrons exchanged at the valence band's top and no reservoir for its atoms. Its nearest atoms are in Å from its middle. An atom's moment is the spin in its share of the cell, which can be a neighbour's dangling bond's. A small v is a vacancy.", "notes_with_values_in_HSE06_unless_they_name_another_method": [], "band_gap_eV": {"HSE06": 3.14, "r2SCAN": 2.6}, "binding_energies": {"at_fixed_charge": [{"reaction": "As_Si(+1) + C_Si(0) → As_Si–C_Si(+1)", "binding_eV": {"HSE06": 0.11, "r2SCAN": 0.12, "r2SCAN_in_the_large_cell": 0.11}}], "by_fermi_level_in_HSE06": [{"fermi_level": "the valence band's top", "reaction": "As_Si(+1) + C_Si(0) → As_Si–C_Si(+1)", "binding_eV": {"HSE06": 0.11}}, {"fermi_level": "mid-gap", "reaction": "As_Si(+1) + C_Si(0) → As_Si–C_Si(+1)", "binding_eV": {"HSE06": 0.11}}, {"fermi_level": "the conduction band's bottom", "reaction": "As_Si(+1) + C_Si(0) → As_Si–C_Si(+1)", "binding_eV": {"HSE06": 0.11}}], "between_neutral_defects_in_HSE06": {"binding_eV": {"HSE06": 0.11}, "with_their_carriers_in_the_crystal": ["As_Si–C_Si(+1)", "As_Si(+1)"]}}, "stable_charges_in_HSE06": [1], "charge_transition_levels": [], "levels_at_or_just_beyond_an_edge_in_HSE06": [{"transition": "(+1/-1)", "above_valence_band_eV": {"HSE06": 3.15, "r2SCAN": 2.69, "r2SCAN_in_the_large_cell": 2.69}, "below_conduction_band_in_HSE06_eV": -0.01}], "parts_alone": {"As_Si": {"stable_charges_in_HSE06": [1], "charge_transition_levels": []}, "C_Si": {"stable_charges_in_HSE06": [0], "charge_transition_levels": []}}, "states": [{"method": "HSE06, with r²SCAN's change to the finer mesh in its energy", "charge": 3, "stable_for_fermi_levels_eV": null, "net_spin_μB": 0, "structure": "One As lies on a 4-fold site of Si, with 4 C at 1.90 to 1.98 Å. One C lies 0.46 Å from a 4-fold site of Si, with 3 C at 1.51 to 1.54 Å. Those two atoms are 2.87 Å apart.", "energy_eV": {"HSE06": -3829.482}, "of_which_Kumagai_Oba_correction_eV": 1.421}, {"method": "HSE06, with r²SCAN's change to the finer mesh in its energy", "charge": 2, "stable_for_fermi_levels_eV": null, "net_spin_μB": 1, "structure": "One As lies on a 4-fold site of Si, with 4 C at 1.91 to 1.97 Å. One C lies 0.43 Å from a 4-fold site of Si, with 3 C at 1.52 to 1.55 Å. Those two atoms are 2.88 Å apart. Its largest moments, in μB, are 0.60 on C.", "energy_eV": {"HSE06": -3830.119}, "of_which_Kumagai_Oba_correction_eV": 0.659}, {"method": "HSE06, with r²SCAN's change to the finer mesh in its energy", "charge": 1, "stable_for_fermi_levels_eV": [0.0, 3.14], "net_spin_μB": 0, "structure": "One As lies on a 4-fold site of Si, with 4 C at 1.91 to 1.97 Å. One C lies on a 4-fold site of Si, with 4 C at 1.66 Å. Those two atoms are 3.03 Å apart.", "energy_eV": {"HSE06": -3831.141}, "of_which_Kumagai_Oba_correction_eV": 0.174, "nearest_atoms": ["As -1.52 0.00 0.00", "C 1.52 0.00 0.00", "C 2.86 0.79 -0.56", "C 1.50 -1.56 -0.56", "C 1.50 0.01 1.66", "C 0.18 0.82 -0.58", "C -1.58 -1.80 -0.64", "C -1.57 0.01 1.92", "C -3.10 0.91 -0.64"]}, {"method": "HSE06, with r²SCAN's change to the finer mesh in its energy", "charge": 0, "stable_for_fermi_levels_eV": null, "net_spin_μB": 1, "structure": "One As lies on a 4-fold site of Si, with 4 C at 1.82 to 1.93 Å. One C lies 0.51 Å from a 4-fold site of Si, with 3 C at 1.57 Å. Those two atoms are 3.50 Å apart. Its largest moments, in μB, are 0.55 on C.", "energy_eV": {"HSE06": -3827.78}, "of_which_Kumagai_Oba_correction_eV": 0}, {"method": "HSE06, with r²SCAN's change to the finer mesh in its energy", "charge": -1, "stable_for_fermi_levels_eV": null, "net_spin_μB": 0, "structure": "One As lies on a 4-fold site of Si, with 4 C at 1.81 to 1.94 Å. One C lies 0.81 Å from a 4-fold site of Si, with 3 C at 1.60 to 1.61 Å. Those two atoms are 3.76 Å apart.", "energy_eV": {"HSE06": -3824.842}, "of_which_Kumagai_Oba_correction_eV": 0.152}], "search": {"charges_tried": [-3, -2, -1, 0, 1, 2, 3], "r2SCAN_relaxations_in_the_small_cell": 321, "r2SCAN_relaxations_in_the_main_cell": 29, "HSE06_relaxations": 11}, "host_crystal": {"lattice": "relaxed in r²SCAN", "primitive_cell_Å": ["3.0775 0.0000 0.0000", "-1.5388 2.6652 0.0000", "0.0000 0.0000 10.0765"], "atoms_Å": ["Si 0.0000 0.0000 10.0762", "Si 0.0000 0.0000 5.0380", "Si 0.0000 1.7768 2.5194", "Si 1.5388 0.8884 7.5577", "C 0.0000 0.0000 1.8885", "C 0.0000 0.0000 6.9268", "C 0.0000 1.7768 4.4143", "C 1.5388 0.8884 9.4526"], "static_permittivity_in_r2SCAN_xx_yy_zz": [9.7, 9.7, 10.4], "supercells": {"small": {"atoms": 96, "nearest_image_Å": 10.7}, "main": {"atoms": 160, "nearest_image_Å": 12.3, "matrix": [[0, 4, 0], [2, -1, -1], [-5, -2, 0]], "k_point": [0.188, 0.145, 0.25]}, "large": {"atoms": 320, "nearest_image_Å": 15.9}}}, "run_times": ["search of many r²SCAN relaxations, four at a time, in the small cell, 10 runs (96 atoms): 353 to 922 s each on 16 vCPUs (AMD EPYC, Intel Xeon).", "r²SCAN relaxation, in the main cell, 30 runs: 28 to 115 s each on 8 vCPUs (AMD EPYC, Intel Xeon).", "HSE06 band edges, in the primitive cell (8 atoms): 8 s on 32 vCPUs (AMD EPYC).", "r²SCAN band edges, in the primitive cell, 2 runs (8 atoms): 6 to 10 s each on 32 vCPUs (AMD EPYC).", "HSE06 relaxation, in the main cell, 12 runs: 5 to 11 s each on one H100.", "r²SCAN single point, in the main cell on 2×2×2 k-points, 20 runs: 31 to 97 s each on 16 vCPUs (AMD EPYC).", "r²SCAN single point, in the main cell, 9 runs: 21 to 45 s each on 8 vCPUs (AMD EPYC).", "r²SCAN relaxation, in the large cell: 31 s on 32 vCPUs (AMD EPYC).", "r²SCAN relaxation, in the large cell, 2 runs: 5 to 6 s each on one H100."]}